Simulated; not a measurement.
{"formula": "C14H13BClF2N3O", "space_group": "P-1", "property": "effective masses", "method": {"name": "r²SCAN+rVV10 without spin–orbit coupling or phonons, as the bare bands' conductivity masses, averaged over each edge's carriers at 300 K", "program": "The DFT code and BoltzTraP2 26.3.1", "known_error": "We have no test on crystals of molecules or on bands as narrow as its electrons', whose masses depend strongly on the functional, and whose real carriers often hop as small polarons."}, "notes": ["A carrier's mass is the harmonic mean over directions.", "The distance to the next band is the least at one k-point, among the states within 0.1 eV of the edge.", "Coordinates of k are in the reciprocal axes of the conventional cell."], "caution": "The crystal's structure or ground state is in some doubt; see the notes after the results.", "structure": {"cell": {"a": 6.427, "b": 9.71, "c": 10.654, "alpha": 86.55, "beta": 80.08, "gamma": 88.62}, "sites": [["C", "2i", 0.0588, 0.2441, 0.4687], ["C", "2i", 0.0742, 0.342, 0.5574], ["C", "2i", 0.0797, 0.3339, 0.0657], ["C", "2i", 0.0839, 0.5319, 0.2511], ["C", "2i", 0.1016, 0.5388, 0.757], ["C", "2i", 0.1047, 0.6354, 0.8458], ["C", "2i", 0.0916, 0.6315, 0.3451], ["C", "2i", 0.1143, 0.8319, 0.0302], ["C", "2i", 0.147, 0.9147, 0.6132], ["C", "2i", 0.1922, 0.1085, 0.2938], ["C", "2i", 0.2289, 0.2054, 0.3748], ["C", "2i", 0.2615, 0.2203, 0.879], ["C", "2i", 0.2674, 0.4028, 0.0759], ["C", "2i", 0.2681, 0.498, 0.1661], ["H", "2i", 0.0832, 0.8995, 0.1089], ["H", "2i", 0.1658, 0.894, 0.9415], ["H", "2i", 0.2218, 0.3953, 0.5482], ["H", "2i", 0.2465, 0.5187, 0.6919], ["H", "2i", 0.2245, 0.1461, 0.8139], ["H", "2i", 0.2429, 0.7606, 0.0469], ["H", "2i", 0.2513, 0.6868, 0.8488], ["H", "2i", 0.3005, 0.9618, 0.6054], ["H", "2i", 0.3082, 0.3162, 0.8232], ["H", "2i", 0.3805, 0.2531, 0.3687], ["H", "2i", 0.3962, 0.181, 0.9211], ["H", "2i", 0.4134, 0.379, 0.0135], ["H", "2i", 0.4144, 0.547, 0.1741], ["B", "2i", 0.3329, 0.7581, 0.4438], ["O", "2i", 0.2713, 0.6999, 0.3332], ["N", "2i", 0.0073, 0.0447, 0.2984], ["N", "2i", 0.077, 0.2416, 0.9758], ["N", "2i", 0.1315, 0.8186, 0.5301], ["Cl", "2i", 0.3959, 0.0625, 0.1748], ["F", "2i", 0.4151, 0.6529, 0.5175], ["F", "2i", 0.4787, 0.8609, 0.4067]], "relaxed_in": "r²SCAN+rVV10", "starting_structure": "a measured one from the Crystallography Open Database"}, "values": {"electron_mass_mₑ": 3.4, "electron_masses_by_direction_mₑ": {"at 7° from [011]": 1.3, "at 6° from a": 11, "at 12° from [01−1]": 19}, "electron_density_of_states_mass_mₑ": 5.0, "effective_density_of_conduction_states_at_300_K_per_cm3": 2.8e+20, "conduction_bottom_at": "zone-boundary point k = (0.5, 0, 0.5)", "distance_to_the_next_conduction_band_eV": 0.04, "hole_mass_mₑ": 3.0, "hole_masses_by_direction_mₑ": {"at 5° from c": 1.4, "at 3° from the normal to the bc plane": 4.9, "at 6° from the normal to the ac plane": 13}, "hole_density_of_states_mass_mₑ": 3.1, "effective_density_of_valence_states_at_300_K_per_cm3": 1.4e+20, "valence_top_at": "zone-boundary point k = (0, 0.5, 0.5)", "distance_to_the_next_valence_band_eV": 0.25}, "ground_state": {"method": "r²SCAN+rVV10", "program": "dft", "energy_above_hull_meV_per_atom": 240, "magnetic_order": "none"}, "notes_on_the_results": {"notes": ["The remaining notes are on the crystal's structure and ground state.", "Its volume ends 9% smaller than in the measured structure from which it began. The calculation leaves out thermal and zero-point expansion.", "In our tests on crystals of molecules, so narrow a gap in r²SCAN+rVV10 was typically 25 to 40% narrower than HSE06's, which may itself be too narrow."]}, "run_times": {"this_property": ["r²SCAN+rVV10 single point with band energies, 6 runs (70 atoms, 18 k-points): from 13 s (bands at 7 k-points) to 98 s (bands at 320 k-points) on 16 vCPUs (Intel Xeon), summing to 6.2 min.", "BoltzTraP2, band interpolation and Boltzmann transport (70 atoms, 5 bands, 570 irreducible k-points): 17 s on 4 vCPUs (AMD EPYC).", "Together these used 1.7 vCPU-hours."]}}